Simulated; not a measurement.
{"formula": "CdSiAsP", "space_group": "Cc", "property": "Seebeck coefficient against doping and temperature", "of": {"carriers": "holes"}, "method": {"name": "Boltzmann equation at a constant relaxation time, on HSE06's bands with spin–orbit coupling, as our own script fitted them to its levels and r²SCAN's", "program": "The DFT code and BoltzTraP2 26.3.1", "known_error": "In our only tests with gaps over 1 eV in r²SCAN, on three oxides and TiCoSb, whose gaps reach 2.2 eV, it fell short of all 14 measured coefficients, typically by a third."}, "notes": ["Each mass is that of one parabolic band with as many holes and the same conductivity or Seebeck coefficient.", "The values without an axis are for grains of all orientations side by side. In so low a symmetry the axes are the conductivity's principal ones, which are found anew at each doping and temperature.", "While one sign of carrier conducts, the coefficient depends on how the relaxation time changes with energy, and not on its length. The second set of values has scattering in proportion to the density of states, which in doped crystals missed measurements by more, nearly always falling short, and sometimes had the wrong sign.", "Doping only moves the Fermi level in the static crystal's bands, which is crude at 10²¹ per cm³. Phonon drag and polarons are left out, and whether the crystal can be so doped or so heated isn't calculated.", "The remaining notes are on the crystal's structure and ground state.", "The gap in r²SCAN is typically 20 to 30% too narrow, by our tests."], "caution": "Some of these results are doubtful; see the notes after them.", "values": {"net_doping_per_cm3": [1e+18, 1e+19, 1e+20, 1e+21], "seebeck_coefficient_microvolt_per_K": {"300 K": [373, 198, 101, 73], "600 K": [550, 360, 212, 115], "900 K": [668, 472, 291, 145]}, "seebeck_coefficient_with_scattering_by_density_of_states_microvolt_per_K": {"300 K": [289, 110, 14, -1], "600 K": [410, 218, 63, -1], "900 K": [505, 309, 130, 19]}, "seebeck_coefficient_by_axis_microvolt_per_K": {"best conducting": {"300 K": [366, 190, 86, 56], "600 K": [520, 329, 176, 92], "900 K": [628, 432, 253, 124]}, "second": {"300 K": [392, 216, 115, 90], "600 K": [576, 384, 228, 137], "900 K": [685, 488, 304, 164]}, "third": {"300 K": [374, 200, 130, 75], "600 K": [602, 414, 272, 118], "900 K": [723, 526, 340, 149]}}, "conductivity_over_relaxation_time_1e18_per_ohm_m_s": {"300 K": [0.084, 0.78, 5.9, 39], "600 K": [0.06, 0.58, 5.0, 35], "900 K": [0.043, 0.42, 4.0, 30]}, "conductivity_over_relaxation_time_by_axis_1e18_per_ohm_m_s": {"best conducting": {"300 K": [0.16, 1.4, 9.9, 42], "600 K": [0.099, 0.95, 7.5, 37], "900 K": [0.059, 0.59, 5.2, 31]}, "second": {"300 K": [0.056, 0.54, 5.0, 38], "600 K": [0.048, 0.47, 4.4, 34], "900 K": [0.038, 0.38, 3.6, 30]}, "third": {"300 K": [0.039, 0.36, 2.8, 38], "600 K": [0.033, 0.33, 3.2, 34], "900 K": [0.031, 0.31, 3.1, 29]}}, "undoped_seebeck_coefficient_microvolt_per_K": {"900 K": -267}, "undoped_seebeck_coefficient_with_scattering_by_density_of_states_microvolt_per_K": {"900 K": -614}, "undoped_seebeck_coefficient_by_axis_microvolt_per_K": {"best conducting": {"900 K": -193}, "second": {"900 K": -396}, "third": {"900 K": -208}}, "undoped_conductivity_over_relaxation_time_1e18_per_ohm_m_s": {"900 K": 6.2e-05}, "undoped_conductivity_over_relaxation_time_by_axis_1e18_per_ohm_m_s": {"best conducting": {"900 K": 7e-05}, "second": {"900 K": 6.4e-05}, "third": {"900 K": 5e-05}}, "undoped_carriers_of_each_sign_per_cm3": {"900 K": 540000000000000.0}, "fermi_level_below_the_valence_band_top_eV": {"300 K": [-0.04, 0.03, 0.14, 0.3], "600 K": [-0.17, -0.05, 0.09, 0.28], "900 K": [-0.35, -0.17, 0.02, 0.24]}, "conductivity_mass_in_electron_masses": {"300 K": [0.33, 0.36, 0.48, 0.71], "600 K": [0.47, 0.48, 0.56, 0.8], "900 K": [0.66, 0.66, 0.71, 0.94]}, "seebeck_mass_in_electron_masses": {"300 K": [0.39, 0.44, 0.79, 2.5], "600 K": [0.78, 0.82, 1.1, 2.1], "900 K": [1.3, 1.3, 1.5, 1.9]}, "highest_power_factor_over_relaxation_time_1e10_W_per_m_K2_s": {"300 K": 21, "600 K": 47, "900 K": 63}, "doping_at_that_power_factor_per_cm3": {"300 K": 1e+21, "600 K": 9e+20, "900 K": 9e+20}, "seebeck_coefficient_at_that_power_factor_microvolt_per_K": {"300 K": 73, "600 K": 119, "900 K": 152}, "with_a_coefficient_of_at_least_100_microvolt_per_K": {"highest_power_factor_over_relaxation_time_1e10_W_per_m_K2_s": {"300 K": 6.2}, "doping_at_that_power_factor_per_cm3": {"300 K": 1e+20}, "seebeck_coefficient_at_that_power_factor_microvolt_per_K": {"300 K": 100}}, "gap_of_these_bands_eV": 1.8}, "structure": {"cell": {"a": 8.217, "b": 8.213, "c": 6.694, "beta": 127.05}, "sites": [["Cd", "4a", 0, 0.1332, 0], ["Si", "4a", 0.0128, 0.38, 0.5], ["As", "4a", 0.1545, 0.1443, 0.7493], ["P", "4a", 0.1121, 0.3991, 0.251]], "relaxed_in": "r²SCAN", "starting_structure": "a calculated one from the Open Quantum Materials Database"}, "ground_state": {"method": "r²SCAN", "program": "dft", "energy_above_hull_meV_per_atom": 3, "magnetic_order": "none"}, "notes_on_the_results": {"notes": ["The bands are r²SCAN's, corrected by a fit to HSE06's own levels at 46 k-points. Near the edges the fit misses a point that is left out of it by about 3 meV, on average.", "The bands have a gap of 1.80 eV, against a gap of 1.45 eV in r²SCAN with spin–orbit coupling.", "Within 0.3 eV of their top, the valence bands have maxima at Γ (one valley), at a point near k = (0.61, 0.58, −0.29) (4 valleys, in one spin–orbit branch, 0.27 eV lower) and at Γ (one valley, 0.28 eV lower). Here k is in the reciprocal axes of the conventional cell. Valleys with a barrier of under 15 meV between them count as one. Where the coupling parts the spins, a valley that is named for a point may lie beside it. Where two bands cross, the interpolation can make the crossing look like a valley.", "The sums count the calculated bands' states within 1.2 eV of the band edges, with BoltzTraP2's limit on the Fermi function's argument (fd._FD_XMAX) set to 60. For the second set, our script finds the mean squared velocity at each energy in bins of 0.005 meV, on up to eight randomly shifted k-meshes.", "BoltzTraP2 interpolated the bands from 523 k-points that symmetry leaves distinct, and misses further points near the edges by about 1 meV. As a check, the sums were repeated with those further points in the interpolation, with other random shifts. That changes the given tables of Seebeck coefficients and conductivities by 1% or less, with a coefficient's size taken as at least 86 μV/K and at most 500.", "The undoped values hang on the gap, and the coefficient above all on the assumption that electrons and holes have the same relaxation time. At 900 K they hold only for a perfect crystal, since a real one's defects can outnumber so few carriers. At 300 and 600 K so few carriers cross the gap that they aren't given.", "The highest power factor is sought among the dopings of 10¹⁷ to 10²¹ per cm³ that give the coefficient the carriers' own sign, and leave the Fermi level within 0.5 eV of the gap. At 300 K it is still rising at one of those limits. At 300 K its coefficient is under 100 μV/K in size, so the carriers' own conduction of heat would leave a poor thermoelectric."]}, "run_times": {"this_property": ["r²SCAN+SOC single point with band energies, 7 runs (8 atoms, 60 k-points): from 10 s (bands at 10 k-points) to 32 s (bands at 120 k-points) on 16 vCPUs (AMD EPYC), summing to 2.8 min.", "Gaussian-process model of a hybrid's correction to the bands, 3 runs: 3 s each on 4 vCPUs (AMD EPYC), summing to 9 s.", "HSE06+SOC single point with band energies, 2 runs (8 atoms, 3×3×3 k-mesh, light settings): 92 s (bands at 16 k-points) and 2.2 min (bands at 20 k-points) on 16 vCPUs (AMD EPYC).", "BoltzTraP2, band interpolation and Boltzmann transport, 2 runs (8 atoms, 16 bands): 68 s (559 irreducible k-points) and 70 s (523 irreducible k-points) on 4 vCPUs (AMD EPYC).", "BoltzTraP2, band interpolation and search for valleys (8 atoms, 16 bands, 523 irreducible k-points): 37 s on 4 vCPUs (AMD EPYC).", "Together these used 2.0 vCPU-hours."]}}